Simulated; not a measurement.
{"title": "AlCH₃(g) → AlCH₃*, on InN(000-1)-2×2 with In adatoms", "sort": "adsorption of a growth species", "process": "epitaxy on InN from the vapour, or its doping, pretreatment or contamination", "equation": "AlCH₃(g) → AlCH₃*", "surface": "InN(000-1)-2×2 with In adatoms: the face that ends in N, with one adatom over a hollow and one rest atom in each 2×2 unit. It is clean. In the equation, * marks a group on the surface.", "molecules": ["monomethylaluminium"], "series": [{"series": "adsorption of a growth species, as the crystal changes (reaction: AlCH₃(g) → AlCH₃*; face: (000-1)-2×2 with metal adatoms; cover: none)", "what_changes": "the crystal", "here": "InN"}, {"series": "adsorption of a growth species, as the reaction changes (crystal: InN; face: (000-1)-2×2 with metal adatoms; cover: none)", "what_changes": "the reaction", "here": "AlCH₃(g) → AlCH₃*"}, {"series": "adsorption of a growth species, as the face changes (reaction: AlCH₃(g) → AlCH₃*; crystal: InN; cover: none)", "what_changes": "the face", "here": "(000-1)-2×2 with metal adatoms"}], "method": {"slab": "The slab has 8 atomic layers, and was built at the bulk's r²SCAN+rVV10 lattice constants. Its lowest two layers are held, as is the underside's ending of H on three dangling bonds in four and NH₃ on the fourth. The top's reconstruction and cover were chosen, and weren't tested against others. For this record DFT relaxed all but the 45 held atoms of the slab's 120 (In₅₁N₅₁H₁₈), in a periodic cell of 12.25 by 12.25 Å at 120° (1.30 nm²) that is 27.5 Å high.", "dft": "Plane-wave PAW DFT in our DFT code, with a cutoff of 510 eV (around which the plane waves fade out), a 2×2 mesh of k-points shifted from Γ by 0.5 and 0.5 of a step, Gaussian smearing of 0.02 eV and a dipole correction. Each gas is one molecule in a box, at the same cutoff. Structures were converged on r²SCAN+rVV10's own forces, to 0.03 eV/Å unless a doubt says otherwise, by our optimiser, in which a learned potential only chooses the next point. Each energy is then a single point with a search for lower electronic states, magnetic ones included. The values in HSE06-D3(BJ), rev-vdW-DF2 and RPBE are such single points on r²SCAN+rVV10's structures, and not those methods' own minima or saddles. RPBE has no dispersion term, so can put a state that dispersion binds, as it does a large adsorbed molecule, far too high.", "search": "Where a state's sites or forms were searched, that was done with the potential PET-MAD (PET-MAD-S 1.6, learned from r²SCAN without spin), with D3(BJ) added. DFT relaxed the lowest few, and its lowest is given, passing over any that were seen to have split or swapped atoms. A lower form may exist."}, "known_errors": ["This sort of step hasn't been checked against measurements. Where 17 of our saddles' energies from the gas were set against experiments, mostly for small molecules on silicon and metals, r²SCAN+rVV10 was off by 0.38 eV on average (70% of their mean size), and too low in 16. On the same structures the error was 0.30 eV (55%) in rev-vdW-DF2, 0.28 eV (51%) in RPBE.", "On our structures, mostly of non-metals, VASP's single points repeated 133 of r²SCAN+rVV10's barriers to 0.008 eV on average (1% of their mean size), and 159 reaction energies to 0.012 eV (1%). A finer k-mesh moved such values by under 0.01 eV on average (under 1%), and by 0.17 eV at most.", "Energies are electronic ones, extrapolated to no smearing, with no zero-point, thermal or entropy terms and no spin–orbit coupling. They hold for this slab and coverage, and the slab's size wasn't varied for this case."], "doubts": ["Some of these results are doubtful; see the notes after them."], "values": [{"quantity": "adsorption energy", "definition": "The energy with the molecule in the lowest place that was found, less that of the surface and the molecule apart, so it's negative where it binds. No path from the gas was calculated.", "eV": {"r²SCAN+rVV10": -5.99, "HSE06-D3(BJ)": -6.18, "rev-vdW-DF2": -5.53, "RPBE": -5.07}, "agreement": "The slab's 3 methods with dispersion agree on the sign, and span 0.65 eV, or 11% of r²SCAN+rVV10's value. RPBE, without dispersion, has the same sign as r²SCAN+rVV10."}], "states": {"about": "All of these are r²SCAN+rVV10's, unless a key names another method. An atom's number is its place in the cell, and a bonded neighbour is any atom within about 1.3 times the sum of the covalent radii, which at a saddle can be a mere contact. A slab's gap and edges are those of the whole thin slab at its k-points, surface states and underside included, so they aren't the material's own. Those points omit Γ, so they can overstate even the slab's gap, and serve only to compare states. Where a molecule has no bound empty level, its LUMO is a state of its box. The dipole is the whole cell's, and is positive where its positive end is on top.", "each": [{"state": "the surface", "formula": "In₅₁N₅₁H₁₈", "forms_relaxed_by_dft": 1, "gap_eV": {"r²SCAN+rVV10": 0.56, "HSE06-D3(BJ)": 0.95}, "band_edges_from_the_vacuum_eV": {"r²SCAN+rVV10": {"highest_filled": -4.68, "lowest_empty": -4.12}, "HSE06-D3(BJ)": {"highest_filled": -4.73, "lowest_empty": -3.78}}, "dipole_e_Å": 0.0}, {"state": "AlCH₃ in the gas", "formula": "AlCH₃", "bonded_neighbours_Å": {"Al1": "C2 1.98", "C2": "H4 1.10, H3 1.10, H5 1.10, Al1 1.98"}, "bader_charges_e": {"Al1": 0.81, "C2": -0.78}, "homo_lumo_gap_eV": {"r²SCAN+rVV10": 2.89, "HSE06-D3(BJ)": 3.46}}, {"state": "AlCH₃ on the surface", "formula": "AlIn₅₁CH₂₁N₅₁", "forms_relaxed_by_dft": 2, "bonded_neighbours_Å": {"Al121": "N12 1.94, N10 1.96, N2 2.06, C122 1.95", "C122": "H124 1.09, H123 1.09, H125 1.10, Al121 1.95"}, "bader_charges_e": {"Al121": 2.44, "C122": -0.72}, "gap_eV": {"r²SCAN+rVV10": 0.23, "HSE06-D3(BJ)": 0.49}, "band_edges_from_the_vacuum_eV": {"r²SCAN+rVV10": {"highest_filled": -4.77, "lowest_empty": -4.54}, "HSE06-D3(BJ)": {"highest_filled": -4.81, "lowest_empty": -4.32}}, "dipole_e_Å": -0.31, "positions_Å": "N2 3.81 10.51 17.93; N10 3.92 7.36 17.85; N12 1.28 8.81 17.69; Al121 2.93 8.82 18.71; C122 2.82 8.93 20.66; H123 2.35 8.04 21.09; H124 3.81 9.01 21.12; H125 2.23 9.79 20.99"}]}, "notes_on_the_results": {"doubts": ["With the molecule on it, the slab's own N10–In119 parted, so the adsorption energy includes that opening."]}, "run_times": ["relaxations with the learned potential PET-MAD and D3(BJ) (125 atoms): 249 s on 8 vCPUs (AMD EPYC).", "r²SCAN+rVV10 relaxation in our DFT code, with the learned potential PET-MAD choosing the steps, 3 runs (120 to 125 atoms): 110 to 246 s each on 16 vCPUs (AMD EPYC, Intel Xeon).", "r²SCAN+rVV10 single point in our DFT code, with a search for lower electronic states, 3 runs (120 to 125 atoms): 414 to 564 s each on 16 vCPUs (AMD EPYC 9755, Intel Xeon).", "rev-vdW-DF2 single point in our DFT code, with a search for lower electronic states, 2 runs (120 to 125 atoms): 194 to 319 s each on 16 vCPUs (AMD EPYC, AMD EPYC 9755).", "RPBE single point in our DFT code, with a search for lower electronic states, 2 runs (120 to 125 atoms): 148 to 565 s each on 16 vCPUs (AMD EPYC, Intel Xeon).", "HSE06-D3(BJ) single point in our DFT code, with a search for lower electronic states (120 atoms): 27 s on one H100.", "r²SCAN+rVV10 relaxation of a molecule in our DFT code, with the learned potential PET-MAD choosing the steps (5 atoms): 15 s on 8 vCPUs (AMD EPYC).", "r²SCAN+rVV10 single point of a molecule in our DFT code, with a search for lower electronic states (5 atoms): 24 s on 8 vCPUs (AMD EPYC).", "rev-vdW-DF2 single point of a molecule in our DFT code, with a search for lower electronic states (5 atoms): 20 s on 8 vCPUs (Intel Xeon).", "RPBE single point of a molecule in our DFT code, with a search for lower electronic states (5 atoms): 14 s on 8 vCPUs (Intel Xeon).", "HSE06-D3(BJ) single point of a molecule in our DFT code, with a search for lower electronic states (5 atoms): 15 s on 8 vCPUs (Intel Xeon).", "ωB97M-V single point of a molecule in our DFT code, with a search for lower electronic states (5 atoms): 54 s on 8 vCPUs (Intel Xeon).", "HSE06-D3(BJ) single point in our DFT code, with a search for lower electronic states (125 atoms): 2,072 s on 16 vCPUs (AMD EPYC 9755)."]}